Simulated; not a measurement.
{"formula": "Au3Sn2Bi3", "space_group": "Cmcm", "property": "electric field gradients and quadrupole couplings", "method": {"name": "r²SCAN+rVV10", "program": "dft", "known_error": "These runs use's own PAW data, which differ from the ground state's."}, "notes": ["Spin–orbit coupling is left out, which can move the gradients at and beside Au, Sn and Bi. In our tests it moved some heavy elements' by next to nothing, and Bi's in Bi₂Se₃ by over half."], "caution": "Some of these results are doubtful; see the notes after them.", "values": {"sites": {"Au1": {"Vzz_1e21_V_per_m2": 13.8, "asymmetry": 0.3, "isotope": "197Au", "quadrupole_coupling_size_MHz": 182, "highest_NQR_line_MHz": 92.6}, "Au2": {"Vzz_1e21_V_per_m2": -12.4, "asymmetry": 0.37, "isotope": "197Au", "quadrupole_coupling_size_MHz": 164, "highest_NQR_line_MHz": 84.0}, "Sn": {"Vzz_1e21_V_per_m2": -8.88, "asymmetry": 0.7}, "Bi1": {"Vzz_1e21_V_per_m2": -21.1, "asymmetry": 0.86, "Vzz_axis": "along a", "isotope": "209Bi", "quadrupole_coupling_size_MHz": 215, "highest_NQR_line_MHz": 33.6}, "Bi2": {"Vzz_1e21_V_per_m2": -20.9, "asymmetry": 0.31, "Vzz_axis": "at 56° to its shortest bond (to Au)", "isotope": "209Bi", "quadrupole_coupling_size_MHz": 213, "highest_NQR_line_MHz": 35.3}}}, "structure": {"cell": {"a": 4.159, "b": 12.797, "c": 15.029}, "sites": [["Au", "4c", 0, 0.1624, 0.25], ["Au", "8f", 0, 0.1031, 0.5372], ["Sn", "8f", 0, 0.2672, 0.0913], ["Bi", "4c", 0, 0.9228, 0.25], ["Bi", "8f", 0, 0.45, 0.6178]], "relaxed_in": "r²SCAN+rVV10", "starting_structure": "a calculated one from the Alexandria database"}, "ground_state": {"method": "r²SCAN+rVV10", "program": "dft", "energy_above_hull_meV_per_atom": 85, "magnetic_order": "none"}, "notes_on_the_results": {"notes": ["The gradients are for atoms at rest. Vzz is the tensor's principal value of largest size. A coupling is the size of eQVzz/h, for the isotope's tabulated quadrupole moment Q (Stone, IAEA, INDC(NDS)-0833, 2021, and for Bi arXiv:2503.19488). A site's number counts its element's sites in the structure's order.", "At Bi1, a coarser mesh of k-points changes the gradient by 7%.", "By Löwdin's projections in the DFT code, Bi1's p orbital along the axis of Vzz holds 1.04 electrons, and the two across it 1.02 each on average; Bi2's p orbital along the axis of Vzz holds 1.05 electrons, and the two across it 1.04 each on average. These counts move charge from anions to cations, so they compare only between sites with like neighbours, and to about 0.03 electron. In our tests an imbalance of under 0.2 electron followed the gradient poorly.", "The gradient at Au1 and Au2 is less sure than the known error says. Those of linear gold(I) were 11 to 38% too small, and those of square-planar gold(III) up to 1.9 mm/s off, most of all where the measured one is near zero.", "At Au1, Au2 and Sn, a coarser mesh of k-points may change the gradient by up to a quarter, or by 0.04 × 10²¹ V/m² where it is small.", "Where the asymmetry is near 1, Vzz's sign and axis say little."]}, "run_times": {"this_property": ["r²SCAN+rVV10 single point with electric field gradients (16 atoms, 450 k-points): 2.4 min on 4 vCPUs (Intel Xeon).", "r²SCAN+rVV10 single point with electric field gradients on a coarser k-mesh as a check (16 atoms, 216 k-points): 44 s on 4 vCPUs (Intel Xeon).", "r²SCAN+rVV10 single point (16 atoms, 240 k-points): 35 s on 16 vCPUs (Intel Xeon).", "Together these used 22 vCPU-minutes."]}}